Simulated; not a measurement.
{"formula": "Sr4AgZn", "space_group": "P4/mmm", "property": "optical response and colour of a metal", "method": {"name": "r²SCAN", "program": "dft", "known_error": "In our tests on 21 metals, its reflectance near 633 nm missed the measured one by 4 percentage points in the median, but by 19 to 28 in copper, TiN and AuAl₂, and in an earlier test by 38 in VN."}, "notes": ["The spectrum is that of independent particles, without local fields or spin–orbit coupling. The free electrons' damping isn't calculated, but taken as 0.1 eV. The transitions between bands are smeared by 0.1 eV, and their lifetimes, which would smooth peaks and dips, are left out.", "A reflectance is a flat surface's at normal incidence, and the colour is that of its mirror reflection in daylight. They and ε are means over polarisations. The film is free-standing and has that mean ε, and the sunlight is AM1.5G. The sphere is far smaller than the wavelength, and a value for a range is a mean over photon energy. The dip is the lowest clear local minimum from 390 to 750 nm, and its place is only rough.", "Local fields would change ε most for light polarised perpendicular to its layers.", "The lowest plasmon is taken as the first energy at which ε₁ rises through zero with an ε₂ under 2, or under 5 if that zero is sharp. The strongest peak of energy loss can lie far higher. Over 8 eV ε₁ often grazes zero, so the plasmon can be many eV wide, and another zero could have counted. Its energy hasn't been tested against measurement."], "values": {"unscreened_plasma_energy_of_free_electrons_eV": 3.62, "least_unscreened_plasma_energy_over_polarisations_eV": 3.46, "polarisation_of_plasmon_and_onset": "along c", "lowest_plasmon_eV": 8.56, "interband_onset_eV": null, "reflectance_percent": {"450 nm": 41, "550 nm": 69, "633 nm": 71, "650 nm": 70}, "permittivity_at_633_nm": {"ε1": -9.2, "ε2": 7.1}, "dip_in_reflectance": {"wavelength_nm": 440, "reflectance_percent": 39}, "interband_ε2": {"0.5 eV": 58, "0.75 eV": 21, "1 eV": 17, "1.25 eV": 17, "1.5 eV": 14, "2 eV": 6.4, "3 eV": 3.9, "5 eV": 3.2}, "plasmonic_quality_−ε1/ε2_at_633_nm": 1.3, "colour_CIELAB": {"L*": 86, "a*": -6, "b*": 22, "C*": 23}, "sunlight_absorbed_by_an_opaque_piece_percent": 34, "daylight_through_a_10_nm_film_percent": 58, "width_of_hyperbolic_range_eV": 0.0, "absorption_of_a_small_sphere_in_water_um2_per_um3": {"400 to 700 nm": 54, "700 to 1350 nm": 7.5}, "mean_interband_ε2_from_800_to_2500_nm": 21}, "structure": {"cell": {"a": 3.964, "c": 14.365}, "sites": [["Sr", "2g", 0, 0, 0.3701], ["Sr", "2h", 0.5, 0.5, 0.1318], ["Ag", "1a", 0, 0, 0], ["Zn", "1d", 0.5, 0.5, 0.5]], "relaxed_in": "r²SCAN", "starting_structure": "a calculated one from the Alexandria database"}, "ground_state": {"method": "r²SCAN", "program": "dft", "energy_above_hull_meV_per_atom": 25, "magnetic_order": "none"}, "notes_on_the_results": {"notes": ["The free electrons' plasma energy is 3.62 eV (3.5 across c and 3.9 along c). The plasmon is given for light polarised along c, where the crystal conducts best. That polarisation's ε₁ first rises through zero at 4.06 eV, but with an ε₂ of 3.2 that is too damped to count as a plasmon. With such a loss a zero counts only if its width is under a fifth of its energy, and this one's width is 3.80 eV. The lowest zero that is sharp, or has little loss, is the plasmon at 8.56 eV. By axis, the lowest plasmons are: 6.89 eV across c and none under 8 eV (a zero at 4.06 eV is too damped) along c.", "Up to 8 eV, the mean ε₂ of the transitions between bands has a local peak of 4.0 at 3.0 eV. For light polarised along c, the ε₂ of the transitions between bands is already over 1 at 0.3 eV, the lowest energy that is looked at, so no onset is given. A clear window, in which it stays under 1 just above the plasmon, is looked for only where the plasmon lies under 5 eV.", "Between 0.5 and 5 eV, a small sphere of it in water absorbs with its most prominent peak at 2.60 eV, where its cross-section for each volume is 87 μm² per μm³ and ε is −3.6 + 2.8i for the polarisation that absorbs most. The sphere's plasmon needs ε₁ near −3.5 and a small ε₂.", "From 4.06 eV to 4.38 eV, ε₁ is negative for one polarisation and positive for another, and that is the widest of several such stretches. But to count as hyperbolic it has to be larger in size than ε₂ in both, and no such range is 0.05 eV wide. Within that stretch it comes nearest at 4.24 eV, where ε is −0.48 + 2.7i across c and 0.16 + 3.3i along c."]}, "run_times": {"this_property": ["r²SCAN single point with independent-particle optics (6 atoms, 256 k-points, 128-point k-mesh for the optics, 118 bands, k·p interpolation between the k-points): 57 s on 4 vCPUs (AMD EPYC)."]}}